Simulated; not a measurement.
{"formula": "ScIrGa5", "space_group": "P4/mmm", "property": "orbital make-up of the electronic states", "method": {"name": "r²SCAN, with Löwdin's projections of the states", "program": "our DFT code", "known_error": "In our tests on 61 crystals, our DFT code and VASP agreed within 0.05 eV on a centre and 1 point on a share nine times in ten, but another choice of orbitals often changes a share by 10 to 60% of itself, and typically moves a centre by 0.1 eV, or by 0.3 for an early metal's d and 0.7 for a metal's p."}, "notes": ["Our DFT code projects the states on free atoms' orbitals, made orthogonal by Löwdin's method, and our own script averages over energy, so counts and shares are approximate.", "A shell's centre is the mean energy of the middle 80% of its filled states, over all its element's atoms, and its marks are the means around their 10% and 90% points. Its count includes its share of the bonds, so a formally empty shell has one too.", "Energies are from the Fermi level, and states are counted down to −12 eV, or −17 for Sc 3d, Ga 4s and Ga 4p. A shell may have gaps between its marks, so its centre is a mean and needn't be a level. Weight in a distant band can pull a mark far out, and the centre too.", "Densities of states are of both spins, and are converged to about 5%, except beside narrow peaks and in dips. Those at the Fermi level are averaged over about 0.1 eV, so beside a steep edge they take in its tail.", "The rest of the states lies in shells that aren't named, such as most elements' outer s, or in no orbital, as between the atoms. Most metals' empty p shells aren't projected on, so their neighbours' counts and shares take in part of that weight.", "The d shell of Sc is wide enough to take in part of the neighbours' states, so its weight in the filled states and at the Fermi level can be too high.", "These states are calculated without spin–orbit coupling, which would split Ir 5d."], "structure": {"cell": {"a": 4.238, "c": 6.623}, "sites": [["Sc", "1a", 0, 0, 0], ["Ir", "1b", 0, 0, 0.5], ["Ga", "1c", 0.5, 0.5, 0], ["Ga", "4i", 0, 0.5, 0.294]], "relaxed_in": "r²SCAN", "starting_structure": "a calculated one from the Open Quantum Materials Database"}, "values": {"filled_shells": {"Sc 3d": {"electrons_per_atom": 2.1, "centre_eV": -2.48, "lower_mark_eV": -6.6, "upper_mark_eV": -0.5}, "Ir 5d": {"electrons_per_atom": 8.1, "centre_eV": -3.52, "lower_mark_eV": -5.9, "upper_mark_eV": -1.5}, "Ga 4s": {"electrons_per_atom": 1.1, "centre_eV": -6.94, "lower_mark_eV": -10.1, "upper_mark_eV": -2.7}, "Ga 4p": {"electrons_per_atom": 2.1, "centre_eV": -4.09, "lower_mark_eV": -8.8, "upper_mark_eV": -1.0}}, "states_at_the_fermi_level_per_eV_per_atom": 0.29, "mean_states_per_eV_per_atom_in_ranges_from_the_fermi_level": {"−1.5 to 0 eV": 0.33, "−0.3 to 0 eV": 0.29, "0 to 0.3 eV": 0.27, "0 to 1.5 eV": 0.34}, "shares_at_the_fermi_level_percent": {"Ga 4p": 48, "Sc 3d": 21, "Ir 5d": 16, "Ga 4s": 12, "the rest": 4}, "states_at_the_fermi_level_per_eV_per_atom_of_its_element": {"Sc 3d": 0.44, "Ir 5d": 0.32, "Ga 4s": 0.049, "Ga 4p": 0.19}}, "ground_state": {"method": "r²SCAN", "program": "our DFT code", "energy_above_hull_meV_per_atom": 0, "magnetic_order": "none"}, "notes_on_the_results": {"notes": ["Within 1.5 eV of the Fermi level the density of states, per eV and atom and averaged over about 0.1 eV, is highest (0.55) at the upper end of that range. Within 1.5 eV of the Fermi level it is lowest (0.23) at +1.15 eV."]}, "run_times": {"this_property": ["Our DFT code, r²SCAN single point with density of states (7 atoms, 486 k-points, 2,560-point k-mesh for the density of states): 36 s on 4 vCPUs (AMD EPYC)."]}}